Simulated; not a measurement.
{"formula": "SiP2O7", "space_group": "P6_3/m", "property": "point defect", "of": {"defect": "Si vacancy"}, "method": {"name": "HSE06 supercell at one k-point, with the atoms held where r²SCAN left them after a search in PBEsol, and corrected for its size", "program": "VASP 6.6.1, with our DFT code for the band gap and the permittivities, and pydefect 0.10.1 for the correction", "known_error": "This sort of defect wasn't checked systematically, but donors' levels deeper than 0.1 eV were 0.3 eV from measured ones on average, and anion vacancies' 0.5 eV; it binds localised holes less deeply than our study in r²SCAN, by up to 2 eV in the widest gaps."}, "notes": ["Charges from +2 to −4 were calculated, in a supercell of 80 atoms whose images lie 9.4 Å apart. There, at one mean-value k-point, away from Γ, VASP relaxed 51 defect structures with PBEsol, and then, with r²SCAN, the best at each charge that the defect held. A relaxation stops, often at its first step in the second functional, once it is predicted to gain under 4 meV more in the first or 8 meV in the second, and that gain is counted. One that runs out of steps may have up to 50 meV left. The size correction (after Kumagai and Oba) uses a static permittivity of 5.6 to 6.1 by axis.", "At a charge of −2 or above, the vacancy's holes can bond the anions around it in many ways. So further starting structures brought those anions together, or moved one towards the empty site. The most promising new structures, if any, were also relaxed in r²SCAN, and count where it finds them clearly lower. A still lower one isn't ruled out.", "Only the nearest neighbours are listed, so longer bonds may be left out.", "The remaining notes are on the crystal's structure and ground state.", "A real form can lie above another if it is made at high pressure or temperature. DFT can also misrank two forms, as r²SCAN puts rutile above anatase, and hcp Co above bcc.", "The gap in r²SCAN is typically 20 to 30% too narrow, by our tests."], "caution": "Some of these results are doubtful; see the notes after them.", "structure": {"cell": {"a": 4.718, "c": 12.032}, "sites": [["Si", "2b", 0, 0, 0], ["P", "4f", "1/3", "2/3", 0.12], ["O", "2c", "1/3", "2/3", 0.25], ["O", "12i", 0.0637, 0.3298, 0.086]], "relaxed_in": "r²SCAN", "starting_structure": "a measured one from the Crystallography Open Database"}, "values": {"host_band_gap_eV": 8.19, "stable_charges": null, "transition_levels": [{"charges": "+2/+1", "above_valence_band_eV": 0.45, "below_conduction_band_eV": 7.74}, {"charges": "+1/0", "above_valence_band_eV": 1.41, "below_conduction_band_eV": 6.77}, {"charges": "0/-1", "above_valence_band_eV": 2.65, "below_conduction_band_eV": 5.54}, {"charges": "-1/-2", "above_valence_band_eV": null, "below_conduction_band_eV": null}, {"charges": "-2/-3", "above_valence_band_eV": null, "below_conduction_band_eV": null}, {"charges": "-3/-4", "above_valence_band_eV": 4.41, "below_conduction_band_eV": 3.78}]}, "ground_state": {"method": "r²SCAN", "program": "our DFT code", "energy_above_hull_meV_per_atom": 6, "magnetic_order": "none"}, "notes_on_the_results": {"notes": ["VASP then ran HSE06 on seven of the defect's structures and on the perfect cell, with the atoms held. Those are the states that were stable in r²SCAN or might become so, and the hybrid hasn't tested any other charge. The valence-band top is the perfect cell's highest level, moved by r²SCAN's step from its k-point to the true top, and the gap of 8.2 eV is HSE06's by our DFT code.", "The study in r²SCAN has these doubts. The closed shell at a charge of −2 came out unstable beside a stable open one, from whose structure it wasn't started. So a lower form or spin of it may have been missed, and its energy and levels aren't settled. By this method a hole also traps itself in the perfect crystal, by 0.84 eV, so no more than the rest of its depth binds it to the defect. The hybrid ran only on its structures, so a level beside a charge of −2 isn't settled here either.", "As the Fermi level rises through the gap, the defect's charge seems to go from +2 to +1, then 0, then −1, then −2, then −3, then −4. (+2/+1) lies 0.45 eV above the valence-band top and 7.74 eV below the conduction-band bottom. (+1/0) lies 1.41 eV above the valence-band top and 6.77 eV below the conduction-band bottom. (0/−1) lies 2.65 eV above the valence-band top and 5.54 eV below the conduction-band bottom. (−1/−2) isn't settled, and came out 3.44 eV above the valence-band top and 4.75 eV below the conduction-band bottom. (−2/−3) isn't settled, and came out 4.08 eV above the valence-band top and 4.11 eV below the conduction-band bottom. (−3/−4) lies 4.41 eV above the valence-band top and 3.78 eV below the conduction-band bottom.", "Counting from the valence-band top, the study from r²SCAN's energies, in the same gap, has (+2/+1) at 0.45 eV; (+1/0) at 1.61 eV; (0/−1) at 2.46 eV; (−1/−3) unsettled at 3.24 eV; (−3/−4) at 5.59 eV. That study's energy at a charge of −3 isn't plain r²SCAN's, whose self-interaction tends to spread a carrier. The trapped hole's energy is taken from its orbital, as calculated in the same structure without that carrier. Not all of that study's levels are settled.", "At a charge of −4, its 6 nearest O (at first 1.77 Å away) move about 0.35 Å outwards. At a charge of −3, with one unpaired electron and 76% of the atoms' spin on one O, its 6 nearest O (at first 1.77 Å away) move by 0.2 to 0.4 Å outwards. At a charge of −2, its 6 nearest O (at first 1.77 Å away) move by up to 0.5 Å outwards and 0.2 Å inwards, and two O have formed a bond of 1.49 Å. At a charge of −1, with one unpaired electron and 90% of the atoms' spin on two O, one O atom nearby moves 1.6 Å, and then has 1 O at 1.49 Å and 1 P at 1.62 Å, while 5 other O atoms move 0.9 to 1.4 Å. At a charge of 0, one O atom nearby moves 1.6 Å, and then has 1 O at 1.50 Å and 1 P at 1.62 Å, while 4 other O atoms move 0.8 to 1.2 Å, and 4 atoms have between them formed 2 O–O bonds of 1.50 Å.", "At a charge of +1, HSE06 leaves a force of 0.9 eV/Å, net of any in the perfect cell, on an atom, so that state might gain up to some tenths of an eV by relaxing. With self-interaction taken out, the study in r²SCAN traps a hole 5.59 eV from the valence-band top, at a charge of −3. Methods can differ by half an eV or more on such a carrier, even on one structure.", "In the study in r²SCAN, the last hole at a charge of +2 is bound hardly more deeply, if at all, than one that traps itself in the perfect crystal, which gains 0.84 eV with its self-interaction avoided. So it may belong or pass to the host, and that charge may not be stable. HSE06 often makes so wide a gap too narrow, by a few tenths of an eV or, in the widest, by over 2 eV, so levels may lie further from one edge or both than is given, and one just inside the true gap may be missed.", "The remaining notes are on the crystal's structure and ground state.", "The crystal's relaxation began in space group P6_3 with 20 atoms in the primitive cell, and ended within 0.03 Å of the higher symmetry of space group P6_3/m.", "The crystal lies 6 meV per atom above another structure of this formula, a measured one (COD 8103663) in space group P2_1/c."]}, "run_times": {"this_property": ["Our DFT code, r²SCAN single point (20 atoms, 50 k-points): 8 s on 4 vCPUs (AMD EPYC).", "Our DFT code, HSE06 single point with band energies (20 atoms, 32 k-points, bands at 1 k-point): 27 s on 16 vCPUs (AMD EPYC).", "Our DFT code, r²SCAN single point with band energies (20 atoms, 108 k-points, bands at 4 k-points): 10 s on 4 vCPUs (AMD EPYC).", "Our DFT code, r²SCAN DFPT Γ-point phonons, permittivity and Born charges with their ground state (20 atoms, 50 k-points, further k-points of its own for the field's response): 24 s on 16 vCPUs (AMD EPYC).", "pydefect, finite-size charge corrections, 57 runs: 2 to 4 s each on 4 vCPUs, summing to 2.1 min.", "Its runs, timed or not, include those on the perfect crystal, and the semilocal search for the defect's structures."]}}